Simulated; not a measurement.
{"formula": "Tl2PmYSe4", "space_group": "P2/m", "property": "refractive index and optical absorption", "method": {"name": "r²SCAN+rVV10 by independent particles, moved to HSE06's gap, without excitons, local fields, phonons or spin–orbit coupling", "program": "our DFT code", "known_error": "We have no test with 4f electrons held in the core, and in our tests on 54 other crystals with direct gaps over 1.2 eV, it missed the refractive index measured below the gap by 3% on average."}, "notes": ["If p, d or f levels of Tl form a band edge, spin–orbit coupling mixes them, which can brighten a weak or forbidden transition, though not one that parity forbids, and can shrink the spread between polarisations. The 4f electrons of Pm are held in the core, so every transition from or to them is missing, and the real crystal can absorb light below these onsets.", "The onsets share the error of HSE06's gap. In our tests on six semiconductors with 4f electrons in the core, HSE06's gap was narrower than the measured one, mostly an edge of absorption, by 0.35 eV on average and by up to 0.6.", "Coordinates of k are in the reciprocal axes of the conventional cell.", "The remaining notes are on the crystal's structure and ground state.", "Pm is calculated as trivalent, with its 4f electrons held in the core, so their moment and levels are left out. Its PAW file is pslibrary's, regenerated with an added f projector that was set by agreement with VASP.", "The gap in r²SCAN+rVV10 is typically 20 to 30% too narrow, by our tests.", "The ground state's values with spin–orbit coupling are our DFT code's without it, plus the changes that VASP finds in r²SCAN, since our DFT code can't add it with our PAW files that hold 4f electrons in the core."], "caution": "Some of these results are doubtful; see the notes after them.", "structure": {"cell": {"a": 7.265, "b": 4.193, "c": 8.055, "beta": 107.48}, "sites": [["Tl", "1a", 0, 0, 0], ["Tl", "1e", 0.5, 0.5, 0], ["Pm", "1f", 0, 0.5, 0.5], ["Y", "1g", 0.5, 0, 0.5], ["Se", "2m", 0.2425, 0, 0.7105], ["Se", "2n", 0.2696, 0.5, 0.2922]], "relaxed_in": "r²SCAN+rVV10", "starting_structure": "a calculated one from the Alexandria database"}, "values": {"refractive_index_at_long_wavelengths": 2.72, "electronic_permittivity": 7.41, "refractive_index_at_589_nm": 2.98, "refractive_index_at_589_nm_by_polarisation": {"along b": 2.94, "along a": 2.95, "perpendicular to the ab plane": 3.04}, "birefringence_at_long_wavelengths": 0.076, "birefringence_at_589_nm": 0.099, "abbe_number": null, "onset_of_direct_absorption_at_1_per_μm_eV": 2.77, "onset_above_band_gap_eV": 1.12, "onset_of_direct_absorption_at_10_per_μm_eV": 3.49, "direct_absorption_at_589_nm_per_μm": 0.022, "efficiency_of_an_ideal_solar_cell_0.5_μm_thick_by_direct_absorption_percent": 4.9}, "ground_state": {"method": "r²SCAN+rVV10", "program": "our DFT code", "energy_above_hull_meV_per_atom": 3, "magnetic_order_without_4f_moments": "none"}, "notes_on_the_results": {"notes": ["Every transition is moved up by 0.33 eV, which makes the least direct gap 1.78 eV, as in HSE06. The band gap in HSE06 is 1.65 eV, and without phonons nothing is absorbed between the two.", "The transition across r²SCAN+rVV10's least direct gap, at the zone-boundary point k = (0, 0, 0.5), is weak: its Kane energy 2|p|²/m is 0.02 eV, as a mean over polarisations. The first transition at that point whose mean Kane energy is 1 eV or more lies 1.71 eV higher.", "Direct absorption that is under 1 per μm, but can still matter in a thick piece, begins at the least direct gap of 1.78 eV.", "Some polarisation reaches 1 per μm at 2.70 eV, and at 2.86 eV all of them do, a spread of 0.16 eV. The first polarisation lies nearly perpendicular to the ab plane and the last at 5° from a, 79° apart.", "Up to 9 eV, the mean ε₂, smoothed by 0.1 eV, has peaks of 14 at 3.9 eV, 15 at 4.7 eV and 3.4 at 8.2 eV.", "Light of 589 nm lies above the direct gap, so the index there is the real part of a complex one, which we haven't tested and which can change fast with the wavelength. The mean index rises by 0.2467 from 656 to 486 nm, for an Abbe number of 8.0, which doesn't count, since the crystal absorbs at or near those wavelengths.", "Sunlight (AM1.5G) offers 24.0 mA/cm² above the band gap of 1.65 eV, of which a film 500 nm thick on a mirror, with no reflection at its front, absorbs 4.1 by direct transitions. With only the radiative loss of a perfect absorber with that gap, a film's efficiency would be 4.9%."]}, "run_times": {"this_property": ["Our DFT code, HSE06 single point with band energies (8 atoms, 72 k-points, bands at 5 k-points): 3.3 min on 16 vCPUs (Intel Xeon).", "Our DFT code, r²SCAN+rVV10 single point with independent-particle optics (8 atoms, 72 k-points, 36-point k-mesh for the optics, 108 bands, k·p interpolation between the k-points): 1.9 min on 4 vCPUs (Intel Xeon).", "Our DFT code, r²SCAN+rVV10 single point with independent-particle optics (8 atoms, 72 k-points, 1 k-point for the optics, 24 empty bands): 35 s on 4 vCPUs (Intel Xeon).", "Together these used 63 vCPU-minutes."]}}